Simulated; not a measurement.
{"formula": "V7Sn", "space_group": "I4/mmm", "property": "surface energy and work function", "of": {"face": "(0 0 1)", "terminations": ["VSn, with 2 V at 1.72 Å beneath it as cut", "2 V, with 2 V at 1.40 Å and 2 V at 2.80 Å beneath it as cut"]}, "method": {"name": "r²SCAN on a slab", "program": "dft", "known_error": "In our r²SCAN tests on four faces of Fe and Ni, work functions were 0.25 to 1.0 eV too low, and Fe's mean surface energy matched measurement; other magnets' are untested."}, "notes": ["The slab was started in the crystal's magnetic order, and no other was tried at the face.", "The surface stress is rough: in our test on one face of a metal, it went from 0.8 to 1.9 N/m with the mesh and the thickness.", "The moments are sizes, for each element's outermost atoms, however deep those lie. Each is within a sphere whose radius is about 0.4 of its atom's shortest bond, so a change in that bond at the face changes the value by that alone.", "The cut breaks 26.9 V–Sn (2.75 to 3.14 Å) and 26.9 V–V (2.74 to 3.09 Å) bonds per nm², for the two new faces together.", "The slab's two sides differ, so its energy and stress are their means, and any pair of numbers is in the order of the terminations.", "The slab is bare and stoichiometric. A learned potential (PET-OMat) chose its cut and starting positions, from which r²SCAN relaxed it, with its middle held. A reconstruction may have been missed, and no other thickness was tried.", "The values leave out spin–orbit coupling.", "The remaining notes are on the crystal's structure and ground state.", "r²SCAN can give a metal moments that are too large, or that the real one lacks, and can choose the wrong order."], "caution": "The crystal's structure or ground state is in some doubt; see the notes after the results.", "values": {"mean_surface_energy_J_per_m2": 1.71, "work_function_eV": [3.99, 3.84], "mean_tensile_surface_stress_averaged_over_directions_N_per_m": 2.0, "outer_atoms_move_out_from_slab_middle_A": [{"V": -0.1, "Sn": 0.1}, {"V": -0.04}], "moment_within_spheres_of_topmost_atoms_μB": [{"V": 2.24}, {"V": 1.85}], "their_moment_within_spheres_in_the_crystal_μB": [{"V": 0.73}, {"V": 1.04}]}, "structure": {"cell": {"a": 4.309, "c": 12.468}, "sites": [["V", "2a", 0, 0, 0], ["V", "4e", 0, 0, 0.248], ["V", "8g", 0, 0.5, 0.1378], ["Sn", "2b", 0, 0, 0.5]], "relaxed_in": "r²SCAN", "starting_structure": "a calculated one from the Alexandria database", "slab": {"atoms": 16, "thickness_A": 12.5, "surface_cell": {"a": 4.29, "b": 4.33, "gamma": 90.0}}}, "ground_state": {"method": "r²SCAN", "program": "dft", "energy_above_hull_meV_per_atom": 10, "magnetic_order": "ferrimagnetic", "kind_of_order_is_decided_in_this_method": false}, "notes_on_the_results": {"notes": ["The remaining notes are on the crystal's structure and ground state.", "The magnetic order is undecided, since most of the net moment is that of V spins, alone or in chains or layers, on which the other spins' couplings largely cancel, and no order was obtained that differs only in that these alternate.", "In its magnetic order, a distortion strains the crystal by up to 0.4%, which is averaged out in the structure that is given."]}, "run_times": {"this_property": ["The learned potential PET-OMat, first guess at the structure, which DFT may not use (8 atoms): 11 s on 4 vCPUs (AMD EPYC).", "The learned potential PET-OMat, screening and relaxations of candidate slabs, 3 runs (at most 96 atoms): from 28 s (1 face) to 2.4 min (14 faces) on 16 vCPUs, summing to 3.6 min.", "r²SCAN relaxation in a fixed cell, 4 runs (spin-polarised, cell with vacuum): from 94 s (16 atoms, 81 k-points, 5 steps) to 12 min (24 atoms, 81 k-points, 22 steps) on 16 vCPUs, summing to 22 min.", "r²SCAN single point, 8 runs (spin-polarised): from 47 s (8 atoms, 1,859 k-points) to 3.6 min (16 atoms, 896 k-points) on 16 vCPUs, summing to 14 min.", "Together these used 10 vCPU-hours.", "These runs were for 4 cuts of its faces together."]}}